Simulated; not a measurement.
{"formula": "YCu2B2C", "space_group": "I4/mmm", "property": "plasma frequency and Fermi velocity", "method": {"name": "r²SCAN", "program": "The DFT code and BoltzTraP2 26.3.1", "known_error": "In our tests on 28 metals, its plasma frequencies missed the measured ones by 13% in the median and were mostly too high, most of all in the magnets Fe and FeSn, at 1.7 and 2.6 times the measured."}, "notes": ["BoltzTraP2 interpolated the bands from 264 irreducible k-points. The sums over the Fermi surface are at 300 K, without spin–orbit coupling. The plasma frequency is Drude's, unscreened. All electrons are taken to have one mean free path λ, which isn't calculated. Correlations that make electrons heavier are left out."], "values": {"plasma_frequency_eV": 5.12, "rms_fermi_velocity_1e5_m_per_s": 7.47, "resistivity_times_mean_free_path_1e-16_ohm_m2": 14.5, "lowest_plasma_frequency_eV": 4.46, "highest_plasma_frequency_eV": 5.42, "resistivity_times_mean_free_path_along_best_axis_1e-16_ohm_m2": 13.0, "resistivity_times_mean_free_path_along_worst_axis_1e-16_ohm_m2": 18.8}, "structure": {"cell": {"a": 3.534, "c": 10.97}, "sites": [["Y", "2a", 0, 0, 0], ["Cu", "4d", 0, 0.5, 0.25], ["B", "4e", 0, 0, 0.3672], ["C", "2b", 0, 0, 0.5]], "relaxed_in": "r²SCAN", "starting_structure": "a calculated one from the Alexandria database"}, "ground_state": {"method": "r²SCAN", "program": "dft", "energy_above_hull_meV_per_atom": 51, "magnetic_order": "none"}, "notes_on_the_results": {"notes": ["The plasma frequency is 5.42 eV in the ab plane and 4.46 along c, with a root mean square of 5.12. On their own k-mesh, these sums have 0.21 states per eV and atom at the Fermi level.", "The resistivity times λ is 13.0 × 10⁻¹⁶ Ω m² in the ab plane and 18.8 along c, with a harmonic mean of 14.5."]}, "run_times": {"this_property": ["r²SCAN single point with band energies, 3 runs (6 atoms, 800 k-points): from 8 s (bands at 108 k-points) to 12 s (bands at 320 k-points) on 4 vCPUs (AMD EPYC), summing to 29 s.", "BoltzTraP2, band interpolation and Boltzmann transport, 2 runs (6 atoms, 3 bands): 13 s (108 irreducible k-points) and 14 s (264 irreducible k-points) on 4 vCPUs (AMD EPYC).", "Together these used 3.7 vCPU-minutes."]}}